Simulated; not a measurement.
{"formula": "FeOF", "space_group": "P2_1", "property": "effective masses", "method": {"name": "r²SCAN+U without spin–orbit coupling or phonons, as the bare bands' conductivity masses, averaged over each edge's carriers at 300 K", "program": "The DFT code and BoltzTraP2 26.3.1"}, "notes": ["A carrier's mass is the harmonic mean over directions.", "The distance to the next band is the least at one k-point, among the states within 0.1 eV of the edge.", "The moments are held in their order, which a real crystal may have lost at 300 K. Another order, even of nearly the same energy, can halve or double a heavy mass.", "These masses can depend strongly on the U, and with the same U two codes differed by a quarter in one of our tests. Real carriers in such a crystal may hop as small polarons, which are left out.", "Coordinates of k are in the reciprocal axes of the conventional cell.", "The remaining notes are on the crystal's structure and ground state.", "In our tests on oxides, the gap in r²SCAN with a U missed measured ones by 0.5 eV on average, and was about as often too wide as too narrow.", "r²SCAN+U can choose the wrong magnetic order, or give one to a crystal that really has none."], "caution": "Some of these results are doubtful; see the notes after them.", "structure": {"cell": {"a": 4.685, "b": 4.719, "c": 9.019, "beta": 90.09}, "sites": [["Fe", "2a", 0.1995, 0, 0.0842], ["Fe", "2a", 0.2167, 0.0172, 0.7492], ["Fe", "2a", 0.2908, 0.9443, 0.4166], ["O", "2a", 0.055, 0.8064, 0.914], ["O", "2a", 0.0626, 0.7991, 0.2533], ["O", "2a", 0.4363, 0.1589, 0.5831], ["F", "2a", 0.042, 0.7768, 0.5828], ["F", "2a", 0.4466, 0.1992, 0.9184], ["F", "2a", 0.4606, 0.1816, 0.2485]], "relaxed_in": "r²SCAN+U (U = 2.5 eV on Fe)", "starting_structure": "a calculated one from the Materials Project"}, "values": {"electron_mass_mₑ": 9.7, "electron_masses_by_direction_mₑ": {"along c": 4.0, "along a": 30, "along b": 35}, "electron_density_of_states_mass_mₑ": 11, "effective_density_of_conduction_states_at_300_K_per_cm3": 9.4e+20, "conduction_bottom_at": "Γ", "distance_to_the_next_conduction_band_of_its_spin_eV": 0.02, "hole_mass_mₑ": 2.4, "hole_masses_by_direction_mₑ": {"at 7° from c": 1.4, "along b": 3.7, "at 7° from the normal to the bc plane": 4.1}, "hole_density_of_states_mass_mₑ": 3.3, "effective_density_of_valence_states_at_300_K_per_cm3": 1.5e+20, "valence_top_at": "zone-boundary point k = (0.5, 0, 0)", "distance_to_the_next_valence_band_of_its_spin_eV": 0.26}, "ground_state": {"method": "r²SCAN+U", "program": "dft", "energy_above_hull_meV_per_atom": 19, "magnetic_order": "antiferromagnetic"}, "notes_on_the_results": {"notes": ["The remaining notes are on the crystal's structure and ground state.", "Another structure of this formula, one from the Materials Project in space group P4_2/m, lies 17 meV per atom below the crystal."], "on_the_method": {"known_error": "We have no test on magnets or on bands as narrow as its electrons', whose masses depend strongly on the functional and the U, and whose real carriers often hop as small polarons."}}, "run_times": {"this_property": ["r²SCAN+U single point with band energies, 5 runs (18 atoms, 196 k-points, spin-polarised): from 93 s (bands at 265 k-points) to 2.5 min (bands at 320 k-points) on 16 vCPUs (Intel Xeon), summing to 9.6 min.", "BoltzTraP2, band interpolation and Boltzmann transport (18 atoms, 20 bands, 658 irreducible k-points): 14 s on 4 vCPUs (Intel Xeon).", "Together these used 2.6 vCPU-hours."]}}